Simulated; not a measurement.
{"step": "CO2* → CO* + O*", "face": "Ru(0001)", "about": "Part of a network of reactions for the thermal atomic layer deposition of Ru on itself. The slab was cut from the crystal at rev-vdW-DF2's lattice (a = 2.711, c = 4.276 Å), and is 6.4 Å thick, with its lowest 50% of atoms held. In rev-vdW-DF2's tests of this slab with Cl, CO and an adatom, a finer k-mesh than the energies' moved an energy of adsorption by up to 0.01 eV (0.5%), a wider cell (where the site was the same) by 0.01 eV (0.6%), and more held layers by 0.07 eV (3.3%), where the percentages are of those energies' mean size.", "method": "Plane-wave PAW DFT in our DFT code. rev-vdW-DF2 made the structures and vibrations, from starts that learned potentials proposed, and r²SCAN+rVV10, optB88-vdW and RPBE are single points on those structures. optB88-vdW is close kin to rev-vdW-DF2, so their agreement shows little, and RPBE has no dispersion, so it binds large fragments too weakly. A star marks what is adsorbed. Each fragment is alone in its cell on a clean face, where a film that grows is crowded and rough. Energies are electronic, with no zero-point energy unless they say so. The slab is Ru64, with its lowest 32 atoms held, in a cell of 1.02 nm² by 22.5 Å, with a dipole correction. Its k-mesh is 2×2 shifted for structures and 3×3 shifted for energies, which are extrapolated from a Gaussian smearing of 0.2 eV. Each energy had a search for lower electronic states. rev-vdW-DF2's also tested for a magnet, and the other methods have spin only where it found one. Wavenumbers are with the slab held still, so by the reduced mass the stretch of a bond to one of its atoms is too low, by up to about half where that atom is much the lighter. Reactants and products are each at their lowest found, and apart, from runs that aren't among those timed here. Free molecules and solids were relaxed in rev-vdW-DF2 too, in cells and meshes of their own, and each method has one cutoff for them and the slab. Atoms count as bonded within 1.22 times the sum of their covalent radii plus 0.1 Å, and hollows of different stacking aren't told apart.", "search": "The learned potential PET-MAD began 18 scans and 40 guesses with the bonds half made, and refined the lowest, which it also tried at 24 other places. Another learned potential climbed from 32 copies of the lowest tops. DFT tried 2 of the lowest paths, and a lower one may exist. Moves between sites and conformers are taken to be faster than the step. One calculator jumped between all these structures, which is the likely cause of any warning on its trajectory's energy.", "known_errors": ["Against 15 barriers of small molecules on Ru, Rh, Ir and NiAl, derived from measurements (three are those of functionals that match molecular beams, one of them RPBE), the mean absolute error was 0.41 eV (46% of the mean size) in rev-vdW-DF2, 0.50 (55%) in r²SCAN+rVV10, 0.35 (39%) in optB88-vdW and 0.16 (18%) in RPBE. On average rev-vdW-DF2 put the 7 from the gas 0.56 eV (77%) too low, the 5 splittings on the surface 0.29 eV (31%) too low and the 3 recombinations 0.28 eV (22%) too high. In rev-vdW-DF2, 29 differences between them of over 0.2 eV (0.87 on average) were 58% off, and 86% had the right sign. So rev-vdW-DF2 missed our pass mark (0.2 eV and 25%, with differences under 50% off and 85% right in sign). RPBE met it. Trends between faces are barely tested. No measured case had a halogen, a precursor or a large ligand, or was on Mo or a silicide.", "A random 162 steps were searched again on PET-MAD alone, about three times as hard and from another seed. In rev-vdW-DF2 its top was over 0.1 eV lower (about 14% of a typical barrier) in 24, and that much higher in 11. Only 10 of the lower ones were converged saddles that lead to the products, and those were at most 0.5 eV lower.", "As a test of the program alone, VASP made r²SCAN+rVV10 single points on the same structures for 1099 steps of smaller fragments without spin. Its barriers differed from our DFT code's by a mean 0.004 eV (0.6% of their mean size), and by at most 0.03."], "outcome": "The top is a saddle that was converged on DFT's forces, with a negative curvature along its mode. DFT relaxations from its two sides gave the structures before and after it. Those could stop at 0.05 eV/Å, so either may be a shelf and no true minimum.", "top_above_the_reactants_eV": {"rev-vdW-DF2": 0.28, "r²SCAN+rVV10": 0.4, "optB88-vdW": 0.23, "RPBE": 0.18, "range": "0.22 eV, 81% of their mean size (0.17 eV without RPBE)"}, "top_above_the_free_molecule_eV": {"rev-vdW-DF2": -0.22, "r²SCAN+rVV10": -0.34, "optB88-vdW": -0.23, "RPBE": 0.55, "range": "0.89 eV, 266% of their mean size (0.12 eV without RPBE)", "signs": "differ, but only by RPBE's"}, "reaction_energy_eV": {"rev-vdW-DF2": -1.39, "r²SCAN+rVV10": -1.45, "optB88-vdW": -1.46, "RPBE": -1.5, "range": "0.11 eV, 8% of their mean size (0.07 eV without RPBE)", "signs": "agree"}, "rates": {"about": "By transition-state theory, at kT/h over the highest in free energy of the top and the two sides, with no tunnelling, diffusion or count of equivalent paths. Where two fragments meet, a constant is per site, and is to be multiplied by both coverages. The adsorbate's atoms vibrate harmonically on a rigid slab, with imaginary modes and those under 50 cm⁻¹ raised to that, which understates the entropy of what is loosely bound.", "°C": [200, 300, 400], "forward": {"rev-vdW-DF2_zero_point_change_to_the_top_eV": -0.04, "rev-vdW-DF2_prefactor_over_the_top_at_300_°C_per_s": "2.0e+13", "log10_rate_constant_per_s": {"rev-vdW-DF2": [10.6, 11.2, 11.5], "r²SCAN+rVV10": [9.4, 10.1, 10.7], "optB88-vdW": [11.2, 11.6, 11.9], "RPBE": [11.7, 12.0, 12.3], "range": [2.3, 1.9, 1.6], "range_without_RPBE": [1.8, 1.5, 1.2]}}, "backward": {"rev-vdW-DF2_zero_point_change_to_the_top_eV": -0.03, "rev-vdW-DF2_prefactor_over_the_top_at_300_°C_per_s": "4.3e+12", "log10_rate_constant_per_s": {"rev-vdW-DF2": [-4.8, -1.8, 0.4], "r²SCAN+rVV10": [-6.7, -3.3, -0.9], "optB88-vdW": [-5.0, -1.9, 0.3], "RPBE": [-4.9, -1.8, 0.4], "range": [1.9, 1.5, 1.3], "range_without_RPBE": [1.9, 1.5, 1.3]}}, "from_the_gas": {"about": "Of an ideal gas that is trapped at every collision, and then either leaves or takes this step, on 15 sites a nm².", "collisions_per_site_and_s_at_10_Pa": [12000.0, 11000.0, 10000.0], "log10_chance_per_collision": {"rev-vdW-DF2": [-0.4, -0.7, -0.9], "r²SCAN+rVV10": [0.0, -0.1, -0.3], "optB88-vdW": [-0.4, -0.7, -0.9], "RPBE": [-8.5, -7.4, -6.6], "range": [8.5, 7.3, 6.3], "range_without_RPBE": [0.4, 0.6, 0.6]}}}, "in_rev-vdW-DF2": {"apart": {"CO2*": "O to 1 Ru (×2); C to 3 Ru", "CO*": "C to 1 Ru", "O*": "O to 3 Ru"}, "along_the_path": {"before": {"eV_against_the_top_on_the_structures_mesh": -0.16, "parting_O1–C2_Å": 1.37, "bonded": "O to 2 Ru; C to 1 Ru"}, "top": {"eV_against_the_top_on_the_structures_mesh": 0.0, "parting_O1–C2_Å": 1.69, "bonded": "O to 2 Ru; C to 1 Ru"}, "after": {"eV_against_the_top_on_the_structures_mesh": -1.3, "parting_O1–C2_Å": 3.28, "bonded": "O to 3 Ru; C to 1 Ru"}}, "at_the_top": {"bonds_to_the_slab_Å": {"O1–Ru(s)": [2.05, 2.06], "C2–Ru(s)": [2.03]}, "own_bonds_Å": {"O1–C2": 1.69, "C2–O3": 1.17}, "bader_charge_e": -0.86, "bader_charges_e": {"O1": -0.81, "C2": 1.05, "O3": -1.1}, "work_function_eV": {"clean": 5.3, "with_it": 5.8}, "d_band_centre_of_the_bonded_atoms_when_clean_eV": -1.46, "largest_move_of_a_slab_atom_Å": 0.07, "wavenumbers_cm-1": "429i 53 130 262 279 389 439 612 1835", "structure_Å": "O1 0.00 0.00 1.60; C2 1.43 -0.83 1.94; O3 1.65 -0.96 3.08; Ru(s) -0.69 -1.17 0.06; Ru(s) 0.67 1.19 0.06; Ru(s) 2.07 -1.20 0.05"}}, "notes": ["In RPBE the reactant lies above the free molecule at this structure, so that method's rates here mean little.", "No barrier was sought between the gas and its adsorbed state."], "run_times": ["a search for a fragment's poses with the learned potential PET-MAD (67 atoms): 136 s on 16 vCPUs (AMD EPYC).", "a search for a step's saddles with the learned potential PET-MAD (67 atoms): 309 s on 16 vCPUs (AMD EPYC).", "rev-vdW-DF2 search for a saddle and its ends in our DFT code, with the learned potential PET-MAD choosing the steps (67 atoms): 333 s on 16 vCPUs (AMD EPYC).", "rev-vdW-DF2 relaxation of a slab in our DFT code (64 atoms): 29 s on 16 vCPUs (AMD EPYC).", "rev-vdW-DF2 single point on a slab in our DFT code, with a search for lower electronic states, 3 runs (64 to 67 atoms): 16 to 310 s each on 16 vCPUs (AMD EPYC).", "r²SCAN+rVV10 single point on a slab in our DFT code, with a search for lower electronic states, 2 runs (64 to 67 atoms): 130 to 162 s each on 16 vCPUs (AMD EPYC).", "optB88-vdW single point on a slab in our DFT code, with a search for lower electronic states, 2 runs (64 to 67 atoms): 32 to 46 s each on 16 vCPUs (AMD EPYC).", "RPBE single point on a slab in our DFT code, with a search for lower electronic states, 2 runs (64 to 67 atoms): 24 to 36 s each on 16 vCPUs (AMD EPYC).", "searches for saddles and their ends with a learned potential, and not DFT (67 atoms): 15 s on one shared H100.", "rev-vdW-DF2 force constants of an adsorbate by finite differences in our DFT code (67 atoms): 307 s on 16 vCPUs (AMD EPYC)."]}